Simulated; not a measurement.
{"formula": "NiCu", "space_group": "Fd-3m", "property": "magnetic ground state among collinear orders", "method": {"name": "r²SCAN", "program": "dft", "known_error": "On metals of V to Ni other than oxides and halides in our tests, it told rightly whether a magnet has a net moment or is an antiferromagnet in 82 of 96, made strong magnets' net moments 14% too large on average, and gave moments to 13 of 22 that have no magnetic order. Its competing phases and elements may have used any of our builds. Put on one zero, their energies agreed within 0.13 meV per atom in nine of ten, but about one magnetic run in fifty ended in another state."}, "notes": ["The moments are spins alone, and a site's is that within a sphere whose radius is about 0.4 of its atom's shortest bond.", "Moments that are too large can reverse the polarisation's sign, as they do in iron.", "In our tests r²SCAN made most magnetic metals' net moments too large, a few by over half. A weak moment can be several times too large, and even a large one may not be real."], "caution": "Some of these results are doubtful; see the notes after them.", "values": {"magnetic_order": "ferromagnetic", "kind_of_order_is_decided_in_this_method": true, "net_moment_μB_per_formula_unit": 0.43, "magnetisation_T": 0.23, "site_moments_μB": {"Ni": 0.47}, "spin_polarisation_at_fermi_level_percent": -65, "list_of_orders": [{"order": "parallel spins", "energy_meV_per_magnetic_atom": 0}, {"order": "spins opposed in 1/4 of the Ni–Ni pairs at 2.42 Å and 7/12 at 4.64 Å (0.3 μB on Ni)", "energy_meV_per_magnetic_atom": 9.4}, {"order": "spins opposed in 1/4 of the Ni–Ni pairs at 2.42 Å and 3/4 at 4.64 Å (0.2 μB on Ni)", "energy_meV_per_magnetic_atom": 9.8}, {"order": "no moments", "energy_meV_per_magnetic_atom": 11.1}]}, "structure": {"origin_choice": 2, "cell": {"a": 5.597}, "sites": [["Ni", "8a", 0.125, 0.125, 0.125], ["Cu", "8b", 0.375, 0.375, 0.375]], "relaxed_in": "r²SCAN", "starting_structure": "a calculated one from the Alexandria database"}, "ground_state": {"method": "r²SCAN", "program": "dft", "energy_above_hull_meV_per_atom": 109}, "notes_on_the_results": {"notes": ["By their coarse meshes of k-points, the list's energies can be several meV off.", "The polarisation is averaged over about 0.1 eV, and is negative since it favours the minority spin.", "In a separate calculation of its elastic constants at 0 K, a strain lowered the structure's energy, so it came out mechanically unstable. These values are for it undistorted.", "Another structure of this formula, one from the Materials Project in space group R-3m, lies 69 meV per atom below the crystal.", "DFT often gives a metal weak moments that the real one lacks, so this one's may not be real.", "This is the lowest state found from seven collinear starts. The list's distances and energies, per Ni, are from rougher runs with fewer k-points, on the structure relaxed from parallel spins. With the full k-points, and relaxed only where that promised a gain, the best other state of short period (spins opposed in 1/4 of the pairs at 2.42 Å and 3/4 at 4.64 Å) lies 13.4 meV per Ni higher. An order that turns over less often, as with two layers up and two down, or unevenly, as with one spin in four, lies closer to parallel spins, at +9.4 meV per Ni in the rougher runs, but isn't counted as the best other state."]}}